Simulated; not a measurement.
{"formula": "Ta2Mn3Ir", "space_group": "R-3m", "property": "orbital make-up of the electronic states", "method": {"name": "r²SCAN, with Löwdin's projections of the states", "program": "our DFT code", "known_error": "In our tests on 61 crystals, our DFT code and VASP agreed within 0.05 eV on a centre and 1 point on a share nine times in ten, but another choice of orbitals often changes a share by 10 to 60% of itself, and typically moves a centre by 0.1 eV, or by 0.3 for an early metal's d and 0.7 for a metal's p."}, "notes": ["Our DFT code projects the states on free atoms' orbitals, made orthogonal by Löwdin's method, and our own script averages over energy, so counts and shares are approximate.", "A shell's centre is the mean energy of the middle 80% of its filled states, over all its element's atoms, and its marks are the means around their 10% and 90% points. Its count includes its share of the bonds, so a formally empty shell has one too.", "Energies are from the Fermi level, and states are counted down to −12 eV, or −17 for Ta 5d. A shell may have gaps between its marks, so its centre is a mean and needn't be a level. Weight in a distant band can pull a mark far out, and the centre too.", "Densities of states are of both spins, and are converged to about 5%, except beside narrow peaks and in dips. Those at the Fermi level are averaged over about 0.1 eV, so beside a steep edge they take in its tail.", "The rest of the states lies in shells that aren't named, such as most elements' outer s, or in no orbital, as between the atoms. Most metals' empty p shells aren't projected on, so their neighbours' counts and shares take in part of that weight.", "These states are calculated without spin–orbit coupling, which would split Ir 5d and Ta 5d.", "The remaining notes are on the crystal's structure and ground state.", "A non-collinear magnetic order, of which none was calculated, may be lower.", "r²SCAN can give a metal moments that are too large, or that the real one lacks, and can choose the wrong order."], "caution": "The crystal's structure or ground state is in some doubt; see the notes after the results.", "values": {"filled_shells": {"Ta 5d": {"electrons_per_atom": 4.1, "centre_eV": -2.29, "lower_mark_eV": -5.1, "upper_mark_eV": -0.3}, "Mn 3d": {"electrons_per_atom": 5.7, "centre_eV": -2.85, "lower_mark_eV": -4.9, "upper_mark_eV": -0.8}, "Ir 5d": {"electrons_per_atom": 7.9, "centre_eV": -3.89, "lower_mark_eV": -5.5, "upper_mark_eV": -1.5}}, "states_at_the_fermi_level_per_eV_per_atom": 0.83, "mean_states_per_eV_per_atom_in_ranges_from_the_fermi_level": {"−1.5 to 0 eV": 0.9, "−0.3 to 0 eV": 0.97, "0 to 0.3 eV": 0.81, "0 to 1.5 eV": 0.9}, "shares_at_the_fermi_level_percent": {"Ta 5d": 42, "Mn 3d": 39, "Ir 5d": 6, "the rest": 12}, "states_at_the_fermi_level_per_eV_per_atom_of_its_element": {"Ta 5d": 1.06, "Mn 3d": 0.66, "Ir 5d": 0.31}}, "structure": {"cell": {"a": 4.953, "c": 12.506}, "sites": [["Ta", "6c", 0, 0, 0.3764], ["Mn", "9d", 0.5, 0, 0.5], ["Ir", "3a", 0, 0, 0]], "relaxed_in": "r²SCAN", "starting_structure": "a calculated one, made by putting other elements into a structure from the Materials Project or the Crystallography Open Database and relaxing it with the learned potential PET-OMat"}, "ground_state": {"method": "r²SCAN", "program": "our DFT code", "energy_above_hull_meV_per_atom": 28, "magnetic_order": "antiferromagnetic"}, "notes_on_the_results": {"notes": ["Within 1.5 eV of the Fermi level the density of states, per eV and atom and averaged over about 0.1 eV, is highest (1.27) at +1.25 eV. Within 1.5 eV of the Fermi level it is lowest (0.59) at −0.85 eV.", "The remaining notes are on the crystal's structure and ground state.", "In its magnetic order, a distortion strains the crystal by up to 0.6% and shifts atoms by up to 0.07 Å, which is averaged out in the structure that is given."]}, "run_times": {"this_property": ["Our DFT code, r²SCAN single point with density of states (12 atoms, 405 k-points, 2,048-point k-mesh for the density of states, spin-polarised): 2.2 min on 16 vCPUs (AMD EPYC)."]}}